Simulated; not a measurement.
{"formula": "PtAuSb", "space_group": "C2/m", "property": "relaxed structure and formation energy", "method": {"name": "r²SCAN", "program": "our DFT code", "known_error": "On compounds other than oxides and halides in our tests, it missed measured formation enthalpies by 0.06 eV per atom and volumes by 1.6% on average. Its competing phases and elements may have used any of our builds. Put on one zero, their energies agreed within 0.13 meV per atom in nine of ten, but about one magnetic run in fifty ended in another state."}, "notes": ["A learned potential took the relaxation's first steps, and DFT finished it. No distortion of lower symmetry was looked for, except any that an order of spins or orbitals brings, so the crystal may be unstable against one.", "The values with spin–orbit coupling rest on a further run, with no atom moved. All the others leave it out. In our tests on six compounds, our DFT code and VASP differed by 0.01 eV per atom on average in the coupling's effect on the formation energy.", "The hull is built from a list of measured and predicted phases of these elements, in the same method. Most of those were relaxed by a learned potential and then loosely by DFT, which in a few left the potential's cell as it was.", "In our tests the cohesive energies of 22 transition metals missed by 0.4 eV per atom on average, and a compound carries its elements' errors in proportion.", "The states at the Fermi level are averaged over about 0.1 eV.", "The formation energy is relative to fcc Pt, fcc Au and rhombohedral Sb.", "Our list of phases has no other structure of this formula, so none was compared."], "structure": {"cell": {"a": 12.039, "b": 3.81, "c": 5.449, "beta": 109.5}, "sites": [["Pt", "4i", 0.1399, 0, 0.1721], ["Au", "4i", 0.4775, 0, 0.2375], ["Sb", "4i", 0.1931, 0, 0.6967]], "relaxed_in": "r²SCAN", "before_relaxation": {"source": "a calculated one from the Alexandria database", "space_group": "C2/m", "cell": {"a": 12.121, "b": 3.843, "c": 5.539, "beta": 110.8}, "sites": [["Pt", "4i", 0.1372, 0, 0.1686], ["Au", "4i", 0.4762, 0, 0.2377], ["Sb", "4i", 0.194, 0, 0.6937]]}}, "values": {"formation_energy_eV_per_atom": -0.182, "energy_above_hull_meV_per_atom": 112, "cohesive_energy_eV_per_atom": 4.06, "band_gap_eV": 0.0, "states_at_fermi_level_per_eV_per_atom": 0.38, "unenhanced_sommerfeld_coefficient_mJ_per_K2_per_mol_of_atoms": 0.91, "density_g_per_cm3": 14.49, "volume_Å3_per_atom": 19.63, "magnetic_order": "none", "formation_energy_with_spin_orbit_eV_per_atom": -0.155, "band_gap_with_spin_orbit_eV": 0.0, "states_at_fermi_level_with_spin_orbit_per_eV_per_atom": 0.39, "dimensions_of_bonding": 3, "is_polar": false, "nearest_neighbours_Å": {"Pt–Sb": 2.69, "Au–Au": 2.73}, "neighbours": {"Pt": "4 Sb (2 at 2.69, 1 at 2.71 and 1 at 2.87 Å) and 4 Au (2 at 2.84 and 2 at 2.92 Å)", "Au": "2 Au at 2.73 and 2.82 Å, 4 Pt (2 at 2.84 and 2 at 2.92 Å) and 2 Sb at 2.91 Å", "Sb": "4 Pt (2 at 2.69, 1 at 2.71 and 1 at 2.87 Å) and 2 Au at 2.91 Å"}, "shortest_distances_of_other_pairs_Å": {"Pt–Pt": 3.26, "Sb–Sb": 3.47}, "lowest_mixture_of_other_formulas": [{"formula": "Pt3Sb2", "space_group": "R32", "share_of_atoms": 0.417, "formation_energy_eV_per_atom": -0.387, "structure_is_from": "our own calculations"}, {"formula": "Au", "share_of_atoms": 0.333}, {"formula": "PtSb2", "space_group": "Pa-3", "share_of_atoms": 0.25, "formation_energy_eV_per_atom": -0.53, "structure_is_from": "the Materials Project"}], "energy_above_that_mixture_meV_per_atom": 112}, "notes_on_the_results": {"notes": ["No lower state came from starting with parallel spins."]}, "run_times": {"relaxation_and_ground_state": ["The learned potential PET-MAD, first guess at the structure, which DFT may not use (6 atoms): 11 s on 4 vCPUs (AMD EPYC).", "Our DFT code, r²SCAN single point, 5 runs (6 atoms): from 12 s (80 k-points, spin-polarised) to 42 s (800 k-points) on 4 vCPUs (Intel Xeon), summing to 1.9 min.", "Our DFT code, r²SCAN relaxation, 2 runs (6 atoms): 8 s (800 k-points, 5 steps) and 9 s (360 k-points, 6 steps) on 16 vCPUs.", "Our DFT code, r²SCAN single point with band energies (6 atoms, 420 k-points, bands at 524 k-points): 8 s on 16 vCPUs (Intel Xeon).", "Our DFT code, r²SCAN single point with density of states (6 atoms, 243 k-points, 1,944-point k-mesh for the density of states): 7 s on 16 vCPUs (Intel Xeon).", "Our DFT code, r²SCAN+SOC single point with density of states (6 atoms, 243 k-points, 1,944-point k-mesh for the density of states): 28 s on 16 vCPUs (Intel Xeon).", "Together these used 24 vCPU-minutes."]}}